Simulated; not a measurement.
{"formula": "ScCu3Zn6", "space_group": "P2_1/c", "property": "relaxed structure and formation energy", "method": {"name": "r²SCAN", "program": "dft", "known_error": "On alloys and other crystals with few anions or none in our tests, it missed measured formation enthalpies by 0.05 eV per atom and volumes by 1.5% on average. Its competing phases and elements may have used any of our builds. Put on one zero, their energies agreed within 0.13 meV per atom in nine of ten, but about one magnetic run in fifty ended in another state."}, "notes": ["A learned potential took the relaxation's first steps, and DFT finished it. No distortion of lower symmetry was looked for, except any that an order of spins or orbitals brings, so the crystal may be unstable against one.", "The hull is built from a list of measured and predicted phases of these elements, in the same method. Most of those were relaxed by a learned potential and then loosely by DFT, which in a few left the potential's cell as it was.", "In our tests the cohesive energies of 22 transition metals missed by 0.4 eV per atom on average, and a compound carries its elements' errors in proportion.", "The states at the Fermi level are averaged over about 0.1 eV.", "A label such as Cu1 counts that element's sites, in the structure's order.", "The formation energy is relative to hcp Sc (ferromagnetic in r²SCAN, unlike the real metal; the moments lower that metal by about 40 meV per Sc atom), fcc Cu and hcp Zn.", "Our list of phases has no other structure of this formula, so none was compared."], "values": {"formation_energy_eV_per_atom": -0.165, "energy_above_hull_meV_per_atom": 56, "cohesive_energy_eV_per_atom": 2.62, "band_gap_eV": 0.0, "states_at_fermi_level_per_eV_per_atom": 0.34, "unenhanced_sommerfeld_coefficient_mJ_per_K2_per_mol_of_atoms": 0.81, "density_g_per_cm3": 7.26, "volume_Å3_per_atom": 14.36, "magnetic_order": "none", "dimensions_of_bonding": 3, "is_polar": false, "nearest_neighbours_Å": {"Cu–Zn": 2.41, "Sc–Cu": 2.72}, "neighbours": {"Sc": "6 Cu (2 at 2.72, 2 at 3.19 and 2 at 3.20 Å) and 10 Zn at 2.88 to 3.28 Å", "Cu1": "8 Zn at 2.45 to 2.69 Å, 2 Cu at 2.50 Å and 2 Sc at 3.20 Å [distorted icosahedron]", "Cu2": "8 Zn at 2.41 to 2.97 Å, 1 Cu at 2.50 Å and 2 Sc at 2.72 and 3.19 Å", "Zn1": "4 Cu at 2.48 to 2.62 Å, 5 Zn at 2.50 to 2.66 Å and 2 Sc at 3.17 and 3.28 Å [1 more Zn at 3.17 Å]", "Zn2": "4 Cu (2 at 2.41 to 2.45 and 2 at 2.86 to 2.97 Å), 5 Zn (4 at 2.57 to 2.60 and 1 at 3.06 Å) and 2 Sc at 2.88 and 3.11 Å", "Zn3": "4 Cu at 2.44 to 2.69 Å, 5 Zn (4 at 2.57 to 2.66 and 1 at 3.06 Å) and 1 Sc at 2.97 Å"}, "lowest_mixture_of_other_formulas": [{"formula": "ScCu4Zn8", "space_group": "I4/mmm", "share_of_atoms": 0.796, "formation_energy_eV_per_atom": -0.201, "structure_is_from": "Alexandria"}, {"formula": "Sc6Cu7Zn16", "space_group": "Fm-3m", "share_of_atoms": 0.178, "formation_energy_eV_per_atom": -0.318, "structure_is_by_analogy": true}, {"formula": "ScCu6Zn6", "space_group": "Immm", "share_of_atoms": 0.026, "formation_energy_eV_per_atom": -0.173, "structure_is_from": "Alexandria"}], "energy_above_that_mixture_meV_per_atom": 56}, "structure": {"cell": {"a": 6.401, "b": 6.371, "c": 8.077, "beta": 119.33}, "sites": [["Sc", "2a", 0, 0, 0], ["Cu", "2b", 0.5, 0, 0], ["Cu", "4e", 0.2267, 0.19, 0.4181], ["Zn", "4e", 0.1384, 0.0235, 0.6738], ["Zn", "4e", 0.2618, 0.6805, 0.8745], ["Zn", "4e", 0.4718, 0.1906, 0.263]], "relaxed_in": "r²SCAN", "before_relaxation": {"source": "a calculated one from the Alexandria database", "space_group": "P2_1/c", "cell": {"a": 6.502, "b": 6.436, "c": 8.186, "beta": 118.95}, "sites": [["Sc", "2a", 0, 0, 0], ["Cu", "2b", 0.5, 0, 0], ["Cu", "4e", 0.2286, 0.189, 0.4247], ["Zn", "4e", 0.1352, 0.0294, 0.6755], ["Zn", "4e", 0.2636, 0.6811, 0.8699], ["Zn", "4e", 0.4688, 0.1776, 0.2657]]}}, "notes_on_the_results": {"notes": ["No lower state came from starting with parallel or opposed spins."]}, "run_times": {"relaxation_and_ground_state": ["The learned potential PET-MAD, first guess at the structure, which DFT may not use (20 atoms): 19 s on 4 vCPUs (AMD EPYC).", "r²SCAN single point (20 atoms, 30 k-points, spin-polarised): 43 s on 4 vCPUs (Intel Xeon).", "r²SCAN single point, 13 runs: from 11 s (20 atoms, 120 k-points, light settings) to 87 s (40 atoms, 60 k-points, spin-polarised, light settings) on 16 vCPUs (Intel Xeon), summing to 8.3 min.", "r²SCAN relaxation, 2 runs (20 atoms): 41 s (150 k-points, 6 steps) and 51 s (300 k-points, 4 steps) on 16 vCPUs (Intel Xeon).", "r²SCAN single point with band energies (20 atoms, 160 k-points, bands at 234 k-points): 57 s on 16 vCPUs (Intel Xeon).", "Together these used 2.9 vCPU-hours."]}}